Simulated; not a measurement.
{"formula": "CsAuI3", "space_group": "I4/mmm", "property": "relaxed structure and ground state", "method": {"name": "r²SCAN+rVV10", "program": "dft", "spin_orbit_shift_from": {"band gap": "r²SCAN+rVV10+SOC", "formation energy": "r²SCAN+rVV10+SOC"}, "in_general": "The crystal is relaxed with density functional theory in a plane-wave PAW code, using r²SCAN+rVV10, with spin. That is r²SCAN, a meta-GGA functional, with the nonlocal rVV10 term for dispersion forces. DFT starts from a learned potential's guess (PET-MAD or PET-OMat) where that lies near the starting structure, and from the starting structure too where the guess goes far. A few collinear magnetic orders are tried wherever a moment survives, and the relaxation keeps the starting symmetry unless such an order lowers it. All this is at 0 K, for perfectly ordered crystals, without zero-point energy, spin–orbit coupling or a Hubbard U."}, "structure": {"cell": {"a": 8.216, "c": 11.992}, "sites": [["Cs", "4d", 0, 0.5, 0.25], ["Au", "2a", 0, 0, 0], ["Au", "2b", 0, 0, 0.5], ["I", "4e", 0, 0, 0.2183], ["I", "8h", 0.2689, 0.2689, 0]], "relaxed_in": "r²SCAN+rVV10", "starting_structure": "a measured one from the Crystallography Open Database", "before_relaxation": {"space_group": "I4/mmm", "cell": {"a": 8.284, "c": 12.092}, "sites": [["Cs", "4d", 0, 0.5, 0.25], ["Au", "2a", 0, 0, 0], ["Au", "2b", 0, 0, 0.5], ["I", "4e", 0, 0, 0.2139], ["I", "8h", 0.2742, 0.2742, 0]]}}, "values": {"volume_Å3_per_atom": 40.48, "density_g_per_cm3": 5.83, "formation_energy_eV_per_atom": -0.82, "cohesive_energy_eV_per_atom": 2.61, "band_gap_eV": 0.54, "least_direct_gap_eV": 0.56, "formation_energy_with_spin_orbit_eV_per_atom": -0.804, "band_gap_with_spin_orbit_eV": 0.49, "magnetic_order": "none"}, "measured": ["Measured at 297 K: a = 8.284 Å and c = 12.092 Å (Matsushita et al., Acta Crystallographica C, 1997; COD 2006239). The relaxed volume is 2.5% smaller. In the measured cell, the relaxed fractional coordinates put every atom within 0.07 Å of its measured place."], "notes_on_the_results": {"notes": ["Relaxed CsAuI₃: space group I4/mmm, 10 atoms in the primitive cell, 40.48 Å³ per atom, 5.83 g/cm³", "Neighbours: Cs has 12 I (4 at 4.13 and 8 at 4.18 Å) [CsI₁₂ cuboctahedron]. Au1 has 6 I (2 at 2.62 and 4 at 3.13 Å, the nearest two 180° apart). Au2 has 6 I (4 at 2.68 and 2 at 3.38 Å) [AuI₄ square]. I1 has 2 Au at 2.62 and 3.38 Å (180° apart) and 4 Cs at 4.13 Å. I2 has 2 Au at 2.68 and 3.13 Å (180° apart) and 4 Cs at 4.18 Å.", "Formation energy: −0.820 eV per atom, from bcc Cs (space group Im-3m), fcc Au (space group Fm-3m) and solid I₂ (space group Cmce).", "Magnetism: no moments survive from a start with parallel spins.", "Band gap (r²SCAN+rVV10): 0.54 eV, indirect, from a point near k = (0.41, 0, 0.03) to a point near k = (0.49, 0, 0.01). At their nearest, the two edges' k-points lie 0.06 Å⁻¹ apart. The least direct gap is 0.56 eV, at a point near k = (0.45, 0, 0). Here k is in the reciprocal axes of the conventional cell.", "Band gap in r²SCAN+rVV10, with spin–orbit coupling: 0.49 eV, against 0.54 eV without it. With it the least direct gap is 0.52 eV. That change is small, as is the mean one in the direct gaps, so these bands are taken not to be inverted by it.", "In r²SCAN+rVV10 the coupling raises the formation energy by 0.016 eV per atom, to −0.804."]}, "run_times": {"this_calculation": ["r²SCAN+rVV10 single point, 3 runs (10 atoms): from 8 s (3×3×3 k-mesh) to 19 s (3×3×3 k-mesh, spin-polarised) on 4 vCPUs (Intel Xeon), summing to 43 s.", "r²SCAN+rVV10 relaxation, 3 runs (10 atoms): from 14 s (3×3×3 k-mesh, 7 steps) to 43 s (5×5×5 k-mesh, 2 steps) on 4 vCPUs, summing to 79 s.", "r²SCAN+rVV10 single point with band energies, 2 runs (10 atoms, 75 k-points): 12 s (bands at 22 k-points) and 17 s (bands at 60 k-points) on 4 vCPUs (AMD EPYC 9R45).", "r²SCAN+rVV10 single point with band energies, 2 runs (10 atoms, 75 k-points): 9 s (bands at 23 k-points) and 26 s (bands at 33 k-points) on 16 vCPUs.", "r²SCAN+rVV10+SOC single point with band energies (10 atoms, 3×3×3 k-mesh, bands at 10 k-points): 38 s on 4 vCPUs (Intel Xeon Platinum 8375C).", "r²SCAN+rVV10+SOC single point with band energies (10 atoms, 3×3×3 k-mesh, with a search for the band edges over many further k-points): 15 s on 16 vCPUs (Intel Xeon).", "Together these used 26 vCPU-minutes."]}}